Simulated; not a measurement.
{"formula": "Bi12TiO20", "space_group": "I23", "property": "the elastic constants, and the bulk, shear and Young's moduli", "method": {"name": "small strains, starting from the crystal as relaxed in revTPSS", "program": "VASP 6.6.1", "run_in": "revTPSS", "as_run": ["VASP strained the relaxed crystal, in revTPSS."], "in_general": "The cell is strained slightly along each independent direction, its atoms are relaxed, and the elastic constants are read from the stresses, in the ground state's own method and magnetic order. The moduli are Hill's means for a dense polycrystal at 0 K. They say how a perfect crystal gives at first, and nothing of when it yields or breaks. Our DFT code, VASP or ABINIT gives the forces and stresses, and our own scripts fit the constants to them. Outside our DFT code they also relax the atoms, and they correct VASP's stress for its cutoff."}, "notes": ["VASP strained the relaxed crystal, in revTPSS."], "structure": {"cell": {"a": 10.168}, "sites": [["Bi", "24f", 0.0141, 0.1764, 0.3194], ["Ti", "2a", 0, 0, 0], ["O", "8c", 0.195, 0.195, 0.195], ["O", "8c", 0.3959, 0.3959, 0.3959], ["O", "24f", 0.0112, 0.3678, 0.7544]], "relaxed_in": "revTPSS", "starting_structure": "a calculated one from the Materials Project"}, "values": {"bulk_modulus_in_GPa": 59, "shear_modulus_in_GPa": 33, "Young's_modulus_in_GPa": 83}, "notes_on_the_results": {"notes": ["Elastic constants in GPa (atoms relaxed under strains of about 1%): C₁₁ = 123, C₁₂ = 26.3, C₄₄ = 25.2.", "A polycrystal, by Hill's mean: bulk modulus 58.5 GPa, shear modulus 32.8 GPa, Young's modulus 83.0 GPa, Poisson's ratio 0.26."]}, "run_times": {"this_calculation": ["The learned potential PET-OMat, finite-difference Hessian to precondition DFT's relaxation, 3 runs (33 atoms): 16 to 18 s each on 4 vCPUs (AMD EPYC), summing to 51 s.", "VASP, revTPSS relaxation in a fixed cell for the elastic constants, 3 runs (33 atoms, 32 k-points): from 19 min to 49 min (both of those: 4 steps) on 16 vCPUs (AMD EPYC), summing to 1.7 h.", "Together these used 27 vCPU-hours."]}}